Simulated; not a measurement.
{"material": "amorphous Si₀.₈Al₀.₂O₁.₉ on 4H-SiC", "family": "amorphous insulators on GaN and silicon carbide", "design": {"channel": "4H-SiC", "host": "Si", "guest": "Al", "share": 0.2, "nitrogen": 0}, "what": "one periodic stack of amorphous Si₀.₈Al₀.₂O₁.₉ and 4H-SiC(0001), with two interfaces", "formula": "Al8C120H24O88Si152", "method": "Quenched from the melt with the learned potential PET-MAD, and partly relaxed in r²SCAN with the channel's inner planes held. The barriers use this stack's line-up, HSE06 edges for the channel, and dielectric-dependent PBE0 edges for the vibrating glass. The channel is two mirrored halves, whose backs are capped with hydrogen and face each other across a gap.", "check_against_measurements": {"summary": "Barriers for holes were compared with 18 photoemission values from three groups, mostly of simple oxides on GaN. A change of insulator within one group's values was 0.63 eV off, against 1.03 eV for predicting no change, but among the metal oxides alone it was hardly better than predicting no change. Barriers for electrons failed the same check (1.6 eV off, no better than no change), and oxynitrides, the interface's own dipole and the other properties are unchecked.", "properties": {"barrier for holes": {"bar": "missed, with an error in a change of 0.63 eV, where 0.5 was allowed and predicting no change gives 1.03", "least_change_taken_as_resolved": "0.65 eV"}}, "failed": {"barrier for electrons": "an error in a change of 1.63 eV, against a bar of 0.50 and 1.60 for predicting no change"}}, "known_limit": "Against 12 measured cases on GaN and SiC, ten of this method's conduction edges were within about 0.8 eV, as often high as low. MgO's was about 3 eV too low, and that of an oxide of Al and Ti 1.5 eV too high. So a change in the barrier for electrons between insulators was no better than predicting none.", "caveats": ["By our own rule, a cell is partly crystallised if its cations' strongest Bragg peak is over half a perfect crystal's. Glassy ones have 0.15 to 0.4 of it, and some lie between.", "The hybrid's gaps of these glasses can miss those of real films by about 2 eV either way. Silica's is 9.9 eV against a measured 8.9 (Afanas'ev and Stesmans, 2000), and MgO's barriers on GaN are 2.3 eV for holes and 0.1 for electrons, against a measured 1.2 and 2.8 (Supardan and colleagues, 2019)."], "against_photoemission": "This very pair wasn't compared. In the check's SiO₂ on 4H-SiC, the insulator's conduction edge over the channel's valence edge is 0.13 eV above one group's measured value, and the barrier for holes is 0.88 eV above one group's measured value. This design may miss by another amount.", "quench_ps": 13.8, "partly_crystallised": false, "strongest_bragg_peak_of_the_cations": 0.209, "barriers_ev": {"electrons": 2.78, "holes": 3.06}, "r2scan_gap_at_one_k_point_ev": 2.958, "largest_force_left_ev_angstrom": 0.031, "structure_from_learned_potential": {"lattice_angstrom": [[9.228, 5.328, 0.0], [-9.228, 5.328, 0.0], [0.0, 0.0, 46.24]], "sites_fractional": [["Si", 0.9989, 0.5045, 0.5912], ["Si", 0.175, 0.8374, 0.5915], ["Si", 0.0013, 0.0017, 0.5936], ["Si", 0.1661, 0.3403, 0.5932], ["Si", 0.3296, 0.6664, 0.5914], ["Si", 0.3328, 0.1689, 0.5909], ["Si", 0.5039, 0.5038, 0.594], ["Si", 0.6635, 0.8422, 0.5956], ["Si", 0.502, 0.007, 0.5894], ["Si", 0.668, 0.332, 0.5931], ["Si", 0.8381, 0.6713, 0.5944], ["Si", 0.8439, 0.1785, 0.593], ["C", 0.1665, 0.6688, 0.5776], ["C", 0.3346, 0.0044, 0.5771], ["C", 0.1652, 0.171, 0.5797], ["C", 0.3363, 0.5022, 0.5798], ["C", 0.4983, 0.8354, 0.5792], ["C", 0.5028, 0.3366, 0.5797], ["C", 0.67, 0.675, 0.5818], ["C", 0.8341, 0.004, 0.581], ["C", 0.6735, 0.171, 0.5784], ["C", 0.8299, 0.5018, 0.5792], ["C", 0.0047, 0.8368, 0.58], ["C", 0.0038, 0.3406, 0.5778], ["Si", 0.1664, 0.6669, 0.5375], ["Si", 0.333, 0.0004, 0.5372], ["Si", 0.1658, 0.1673, 0.5384], ["Si", 0.3337, 0.4999, 0.5385], ["Si", 0.5, 0.8333, 0.5381], ["Si", 0.501, 0.3344, 0.5384], ["Si", 0.6674, 0.6686, 0.5394], ["Si", 0.833, 0.0003, 0.539], ["Si", 0.6687, 0.168, 0.5378], ["Si", 0.8321, 0.5, 0.5384], ["Si", 0.0007, 0.8337, 0.5386], ["Si", 0.0006, 0.3343, 0.5377], ["C", 0.1667, 0.5, 0.5247], ["C", 0.3333, 0.8333, 0.5247], ["C", 0.1667, 1.0, 0.5247], ["C", 0.3333, 0.3333, 0.5247], ["C", 0.5, 0.6667, 0.5247], ["C", 0.5, 0.1667, 0.5247], ["C", 0.6667, 0.5, 0.5247], ["C", 0.8333, 0.8333, 0.5247], ["C", 0.6667, 1.0, 0.5247], ["C", 0.8333, 0.3333, 0.5247], ["C", 0.0, 0.6667, 0.5247], ["C", 0.0, 0.1667, 0.5247], ["Si", 0.1667, 0.5, 0.4838], ["Si", 0.3333, 0.8333, 0.4838], ["Si", 0.1667, 1.0, 0.4838], ["Si", 0.3333, 0.3333, 0.4838], ["Si", 0.5, 0.6667, 0.4838], ["Si", 0.5, 0.1667, 0.4838], ["Si", 0.6667, 0.5, 0.4838], ["Si", 0.8333, 0.8333, 0.4838], ["Si", 0.6667, 1.0, 0.4838], ["Si", 0.8333, 0.3333, 0.4838], ["Si", 0.0, 0.6667, 0.4838], ["Si", 0.0, 0.1667, 0.4838], ["C", 0.1667, 0.6667, 0.4701], ["C", 0.3333, 0.0, 0.4701], ["C", 0.1667, 0.1667, 0.4701], ["C", 0.3333, 0.5, 0.4701], ["C", 0.5, 0.8333, 0.4701], ["C", 0.5, 0.3333, 0.4701], ["C", 0.6667, 0.6667, 0.4701], ["C", 0.8333, 0.0, 0.4701], ["C", 0.6667, 0.1667, 0.4701], ["C", 0.8333, 0.5, 0.4701], ["C", 0.0, 0.8333, 0.4701], ["C", 0.0, 0.3333, 0.4701], ["Si", 0.1667, 0.6667, 0.4293], ["Si", 0.3333, 0.0, 0.4293], ["Si", 0.1667, 0.1667, 0.4293], ["Si", 0.3333, 0.5, 0.4293], ["Si", 0.5, 0.8333, 0.4293], ["Si", 0.5, 0.3333, 0.4293], ["Si", 0.6667, 0.6667, 0.4293], ["Si", 0.8333, 0.0, 0.4293], ["Si", 0.6667, 0.1667, 0.4293], ["Si", 0.8333, 0.5, 0.4293], ["Si", 0.0, 0.8333, 0.4293], ["Si", 0.0, 0.3333, 0.4293], ["C", 1.0, 0.5, 0.4158], ["C", 0.1667, 0.8333, 0.4158], ["C", 0.0, 0.0, 0.4158], ["C", 0.1667, 0.3333, 0.4158], ["C", 0.3333, 0.6667, 0.4158], ["C", 0.3333, 0.1667, 0.4158], ["C", 0.5, 0.5, 0.4158], ["C", 0.6667, 0.8333, 0.4158], ["C", 0.5, 1.0, 0.4158], ["C", 0.6667, 0.3333, 0.4158], ["C", 0.8333, 0.6667, 0.4158], ["C", 0.8333, 0.1667, 0.4158], ["Si", 1.0, 0.5, 0.3748], ["Si", 0.1667, 0.8333, 0.3748], ["Si", 0.0, 0.0, 0.3748], ["Si", 0.1667, 0.3333, 0.3748], ["Si", 0.3333, 0.6667, 0.3748], ["Si", 0.3333, 0.1667, 0.3748], ["Si", 0.5, 0.5, 0.3748], ["Si", 0.6667, 0.8333, 0.3748], ["Si", 0.5, 1.0, 0.3748], ["Si", 0.6667, 0.3333, 0.3748], ["Si", 0.8333, 0.6667, 0.3748], ["Si", 0.8333, 0.1667, 0.3748], ["C", 0.1667, 0.6667, 0.3612], ["C", 0.3333, 0.0, 0.3612], ["C", 0.1667, 0.1667, 0.3612], ["C", 0.3333, 0.5, 0.3612], ["C", 0.5, 0.8333, 0.3612], ["C", 0.5, 0.3333, 0.3612], ["C", 0.6667, 0.6667, 0.3612], ["C", 0.8333, 0.0, 0.3612], ["C", 0.6667, 0.1667, 0.3612], ["C", 0.8333, 0.5, 0.3612], ["C", 0.0, 0.8333, 0.3612], ["C", 0.0, 0.3333, 0.3612], ["H", 0.1667, 0.6667, 0.3381], ["H", 0.3333, 0.0, 0.3381], ["H", 0.1667, 0.1667, 0.3381], ["H", 0.3333, 0.5, 0.3381], ["H", 0.5, 0.8333, 0.3381], ["H", 0.5, 0.3333, 0.3381], ["H", 0.6667, 0.6667, 0.3381], ["H", 0.8333, 0.0, 0.3381], ["H", 0.6667, 0.1667, 0.3381], ["H", 0.8333, 0.5, 0.3381], ["H", 0.0, 0.8333, 0.3381], ["H", 0.0, 0.3333, 0.3381], ["Si", 0.9975, 0.5007, 0.0014], ["Si", 0.1621, 0.8356, 0.9983], ["Si", 0.9999, 0.0035, 0.0018], ["Si", 0.164, 0.3349, 0.0007], ["Si", 0.3238, 0.6619, 0.9994], ["Si", 0.3391, 0.1723, 0.9957], ["Si", 0.4949, 0.5036, 0.9992], ["Si", 0.6685, 0.8349, 0.0001], ["Si", 0.4989, 0.0001, 0.9998], ["Si", 0.6687, 0.3321, 0.0005], ["Si", 0.8258, 0.6597, 0.9999], ["Si", 0.8309, 0.1654, 0.0037], ["C", 0.1634, 0.6701, 0.0138], ["C", 0.3321, 0.002, 0.0116], ["C", 0.1708, 0.1693, 0.0124], ["C", 0.3298, 0.5003, 0.0144], ["C", 0.4967, 0.8305, 0.0116], ["C", 0.502, 0.3371, 0.0118], ["C", 0.6638, 0.6672, 0.0133], ["C", 0.832, 0.0001, 0.0154], ["C", 0.6639, 0.1648, 0.0151], ["C", 0.8315, 0.4984, 0.0143], ["C", 0.9947, 0.8317, 0.0127], ["C", 0.9968, 0.3326, 0.0148], ["Si", 0.1664, 0.6679, 0.0544], ["Si", 0.3329, 0.0006, 0.0535], ["Si", 0.1686, 0.1676, 0.0539], ["Si", 0.3329, 0.5001, 0.0546], ["Si", 0.499, 0.8324, 0.0538], ["Si", 0.4999, 0.3338, 0.0536], ["Si", 0.666, 0.6667, 0.0543], ["Si", 0.833, 0.9998, 0.0555], ["Si", 0.6659, 0.1664, 0.0553], ["Si", 0.8329, 0.4997, 0.0548], ["Si", 0.9991, 0.8326, 0.0541], ["Si", 0.9997, 0.3333, 0.0552], ["C", 0.1667, 0.5, 0.0679], ["C", 0.3333, 0.8333, 0.0679], ["C", 0.1667, 1.0, 0.0679], ["C", 0.3333, 0.3333, 0.0679], ["C", 0.5, 0.6667, 0.0679], ["C", 0.5, 0.1667, 0.0679], ["C", 0.6667, 0.5, 0.0679], ["C", 0.8333, 0.8333, 0.0679], ["C", 0.6667, 1.0, 0.0679], ["C", 0.8333, 0.3333, 0.0679], ["C", 0.0, 0.6667, 0.0679], ["C", 0.0, 0.1667, 0.0679], ["Si", 0.1667, 0.5, 0.1089], ["Si", 0.3333, 0.8333, 0.1089], ["Si", 0.1667, 1.0, 0.1089], ["Si", 0.3333, 0.3333, 0.1089], ["Si", 0.5, 0.6667, 0.1089], ["Si", 0.5, 0.1667, 0.1089], ["Si", 0.6667, 0.5, 0.1089], ["Si", 0.8333, 0.8333, 0.1089], ["Si", 0.6667, 1.0, 0.1089], ["Si", 0.8333, 0.3333, 0.1089], ["Si", 0.0, 0.6667, 0.1089], ["Si", 0.0, 0.1667, 0.1089], ["C", 0.1667, 0.6667, 0.1225], ["C", 0.3333, 0.0, 0.1225], ["C", 0.1667, 0.1667, 0.1225], ["C", 0.3333, 0.5, 0.1225], ["C", 0.5, 0.8333, 0.1225], ["C", 0.5, 0.3333, 0.1225], ["C", 0.6667, 0.6667, 0.1225], ["C", 0.8333, 0.0, 0.1225], ["C", 0.6667, 0.1667, 0.1225], ["C", 0.8333, 0.5, 0.1225], ["C", 0.0, 0.8333, 0.1225], ["C", 0.0, 0.3333, 0.1225], ["Si", 0.1667, 0.6667, 0.1634], ["Si", 0.3333, 0.0, 0.1634], ["Si", 0.1667, 0.1667, 0.1634], ["Si", 0.3333, 0.5, 0.1634], ["Si", 0.5, 0.8333, 0.1634], ["Si", 0.5, 0.3333, 0.1634], ["Si", 0.6667, 0.6667, 0.1634], ["Si", 0.8333, 0.0, 0.1634], ["Si", 0.6667, 0.1667, 0.1634], ["Si", 0.8333, 0.5, 0.1634], ["Si", 0.0, 0.8333, 0.1634], ["Si", 0.0, 0.3333, 0.1634], ["C", 1.0, 0.5, 0.1769], ["C", 0.1667, 0.8333, 0.1769], ["C", 0.0, 0.0, 0.1769], ["C", 0.1667, 0.3333, 0.1769], ["C", 0.3333, 0.6667, 0.1769], ["C", 0.3333, 0.1667, 0.1769], ["C", 0.5, 0.5, 0.1769], ["C", 0.6667, 0.8333, 0.1769], ["C", 0.5, 1.0, 0.1769], ["C", 0.6667, 0.3333, 0.1769], ["C", 0.8333, 0.6667, 0.1769], ["C", 0.8333, 0.1667, 0.1769], ["Si", 1.0, 0.5, 0.2178], ["Si", 0.1667, 0.8333, 0.2178], ["Si", 0.0, 0.0, 0.2178], ["Si", 0.1667, 0.3333, 0.2178], ["Si", 0.3333, 0.6667, 0.2178], ["Si", 0.3333, 0.1667, 0.2178], ["Si", 0.5, 0.5, 0.2178], ["Si", 0.6667, 0.8333, 0.2178], ["Si", 0.5, 1.0, 0.2178], ["Si", 0.6667, 0.3333, 0.2178], ["Si", 0.8333, 0.6667, 0.2178], ["Si", 0.8333, 0.1667, 0.2178], ["C", 0.1667, 0.6667, 0.2314], ["C", 0.3333, 0.0, 0.2314], ["C", 0.1667, 0.1667, 0.2314], ["C", 0.3333, 0.5, 0.2314], ["C", 0.5, 0.8333, 0.2314], ["C", 0.5, 0.3333, 0.2314], ["C", 0.6667, 0.6667, 0.2314], ["C", 0.8333, 0.0, 0.2314], ["C", 0.6667, 0.1667, 0.2314], ["C", 0.8333, 0.5, 0.2314], ["C", 0.0, 0.8333, 0.2314], ["C", 0.0, 0.3333, 0.2314], ["H", 0.1667, 0.6667, 0.2546], ["H", 0.3333, 0.0, 0.2546], ["H", 0.1667, 0.1667, 0.2546], ["H", 0.3333, 0.5, 0.2546], ["H", 0.5, 0.8333, 0.2546], ["H", 0.5, 0.3333, 0.2546], ["H", 0.6667, 0.6667, 0.2546], ["H", 0.8333, 0.0, 0.2546], ["H", 0.6667, 0.1667, 0.2546], ["H", 0.8333, 0.5, 0.2546], ["H", 0.0, 0.8333, 0.2546], ["H", 0.0, 0.3333, 0.2546], ["Si", 0.4914, 0.4711, 0.6635], ["O", 0.4168, 0.0245, 0.7873], ["Si", 0.1105, 0.8619, 0.9297], ["O", 0.2505, 0.5931, 0.7026], ["O", 0.6703, 0.0874, 0.6653], ["O", 0.9491, 0.8118, 0.8188], ["O", 0.5219, 0.8589, 0.7777], ["O", 0.1134, 0.4569, 0.918], ["O", 0.8097, 0.1265, 0.8708], ["O", 0.4449, 0.2443, 0.8901], ["O", 0.8244, 0.5171, 0.9128], ["O", 0.3497, 0.3162, 0.6693], ["Al", 0.9327, 0.0818, 0.8845], ["O", 0.3028, 0.7368, 0.8681], ["O", 0.7293, 0.4448, 0.7307], ["Si", 0.8423, 0.0018, 0.9516], ["Si", 0.554, 0.1786, 0.8009], ["Al", 0.367, 0.2931, 0.8118], ["O", 0.1777, 0.0392, 0.6723], ["Si", 0.4716, 0.532, 0.9296], ["O", 0.3123, 0.6621, 0.6266], ["O", 0.4167, 0.6337, 0.811], ["O", 0.0959, 0.2523, 0.8797], ["O", 0.9373, 0.9284, 0.7713], ["O", 0.7793, 0.9478, 0.733], ["Al", 0.3361, 0.1947, 0.9222], ["O", 0.6623, 0.3049, 0.629], ["Si", 0.0854, 0.552, 0.6955], ["O", 0.4859, 0.4488, 0.8311], ["O", 0.6862, 0.3094, 0.9654], ["O", 0.0773, 0.1774, 0.7428], ["O", 0.9315, 0.4586, 0.7793], ["Si", 0.4294, 0.5535, 0.8401], ["Si", 0.7755, 0.8432, 0.7043], ["O", 0.1503, 0.8438, 0.9634], ["O", 0.5942, 0.3189, 0.7814], ["Si", 0.7494, 0.5386, 0.703], ["O", 0.1341, 0.684, 0.6693], ["O", 0.8113, 0.1417, 0.9658], ["O", 0.8646, 0.1447, 0.7747], ["Si", 0.9248, 0.0592, 0.7572], ["O", 0.6483, 0.8593, 0.6886], ["O", 0.3111, 0.3117, 0.7776], ["O", 0.3278, 0.1583, 0.6255], ["Si", 0.5527, 0.7987, 0.8083], ["O", 0.7053, 0.8072, 0.8037], ["O", 0.9139, 0.9051, 0.684], ["Si", 0.9653, 0.8256, 0.8534], ["O", 0.2684, 0.4637, 0.8566], ["O", 0.3932, 0.6026, 0.9123], ["O", 0.0143, 0.4029, 0.6758], ["Si", 0.8422, 0.528, 0.8776], ["O", 0.1518, 0.3536, 0.9661], ["Al", 0.7543, 0.4667, 0.7677], ["O", 0.6999, 0.8593, 0.9647], ["O", 0.7987, 0.6194, 0.9659], ["Si", 0.3815, 0.5674, 0.7111], ["O", 0.9941, 0.5097, 0.626], ["Si", 0.6697, 0.1629, 0.9514], ["Si", 0.842, 0.789, 0.7927], ["Si", 0.1313, 0.2984, 0.845], ["O", 0.8634, 0.0302, 0.9189], ["O", 0.7065, 0.3872, 0.8627], ["O", 0.482, 0.52, 0.9648], ["O", 0.5241, 0.6787, 0.8629], ["Si", 0.3784, 0.8819, 0.7678], ["O", 0.4221, 0.8465, 0.6661], ["Si", 0.0267, 0.0299, 0.6631], ["O", 0.9349, 0.7942, 0.9259], ["O", 0.8578, 0.6735, 0.6293], ["O", 0.5101, 0.504, 0.6291], ["O", 0.6468, 0.8614, 0.6311], ["Si", 0.5844, 0.1539, 0.6478], ["O", 0.8387, 0.6712, 0.8668], ["Si", 0.7979, 0.6323, 0.9308], ["O", 0.4617, 0.5843, 0.6802], ["Si", 0.2761, 0.7621, 0.6475], ["O", 0.2026, 0.2156, 0.8301], ["O", 0.1226, 0.8397, 0.8602], ["O", 0.6399, 0.6008, 0.9202], ["O", 0.1565, 0.7598, 0.9117], ["O", 0.3158, 0.4073, 0.7248], ["O", 0.8728, 0.21, 0.628], ["Al", 0.2388, 0.4332, 0.898], ["O", 0.5269, 0.0225, 0.9645], ["Al", 0.5721, 0.868, 0.7383], ["O", 0.5361, 0.8862, 0.8351], ["O", 0.5013, 0.023, 0.6241], ["Al", 0.9523, 0.6116, 0.6496], ["O", 0.0146, 0.1703, 0.6701], ["O", 0.4425, 0.924, 0.7352], ["O", 0.8938, 0.5639, 0.6852], ["Si", 0.0931, 0.5536, 0.7614], ["O", 0.2028, 0.8358, 0.6269], ["O", 0.7494, 0.6876, 0.7129], ["Si", 0.0123, 0.295, 0.6505], ["O", 0.6283, 0.469, 0.6775], ["O", 0.008, 0.5621, 0.8704], ["Al", 0.8846, 0.277, 0.7998], ["Si", 0.6625, 0.0789, 0.8868], ["O", 0.703, 0.1918, 0.8104], ["O", 0.9989, 0.995, 0.6289], ["Si", 0.3303, 0.1637, 0.6602], ["Si", 0.5415, 0.2473, 0.8637], ["O", 0.1601, 0.4467, 0.7637], ["O", 0.5664, 0.9058, 0.8934], ["O", 0.1885, 0.0237, 0.918], ["O", 0.3596, 0.1877, 0.9611], ["O", 0.9494, 0.9558, 0.8651], ["Si", 0.1501, 0.7231, 0.8775], ["O", 0.0161, 0.3145, 0.8258], ["O", 0.2202, 0.7269, 0.7705], ["O", 0.4956, 0.6863, 0.7328], ["O", 0.9865, 0.02, 0.9669], ["O", 0.1522, 0.3511, 0.6285], ["Si", 0.218, 0.3339, 0.7535], ["Si", 0.1432, 0.4917, 0.9512], ["O", 0.6826, 0.1657, 0.9176], ["O", 0.79, 0.6373, 0.7775], ["O", 0.2887, 0.6363, 0.9647], ["O", 0.037, 0.5602, 0.7287], ["O", 0.0053, 0.4955, 0.9662], ["Si", 0.5955, 0.9115, 0.6605], ["Si", 0.477, 0.8024, 0.8669], ["O", 0.4673, 0.1499, 0.6703], ["O", 0.467, 0.2062, 0.8289], ["O", 0.3387, 0.3631, 0.9198], ["O", 0.5559, 0.1058, 0.8669]]}, "structure_after_r2scan": {"lattice_angstrom": [[9.228, 5.328, 0.0], [-9.228, 5.328, 0.0], [0.0, 0.0, 46.24]], "sites_fractional": [["Si", 0.9995, 0.5019, 0.5913], ["Si", 0.1753, 0.8346, 0.5918], ["Si", 0.0017, 0.9991, 0.5935], ["Si", 0.1664, 0.3374, 0.593], ["Si", 0.3304, 0.6642, 0.5913], ["Si", 0.3327, 0.1661, 0.5911], ["Si", 0.5043, 0.501, 0.5941], ["Si", 0.664, 0.8392, 0.5955], ["Si", 0.5021, 0.0041, 0.5894], ["Si", 0.6679, 0.3287, 0.5933], ["Si", 0.839, 0.6685, 0.5947], ["Si", 0.844, 0.1753, 0.5928], ["C", 0.167, 0.6666, 0.5776], ["C", 0.3348, 0.002, 0.5773], ["C", 0.1657, 0.1686, 0.5797], ["C", 0.337, 0.5, 0.5799], ["C", 0.499, 0.8333, 0.5792], ["C", 0.5027, 0.334, 0.5798], ["C", 0.6704, 0.6723, 0.582], ["C", 0.8344, 0.0014, 0.5809], ["C", 0.6734, 0.1683, 0.5784], ["C", 0.8302, 0.4991, 0.5794], ["C", 0.0051, 0.8346, 0.58], ["C", 0.004, 0.3382, 0.5778], ["Si", 0.1664, 0.6665, 0.5376], ["Si", 0.3328, 0.9999, 0.5373], ["Si", 0.1659, 0.1669, 0.5385], ["Si", 0.3338, 0.4995, 0.5386], ["Si", 0.5001, 0.8329, 0.5382], ["Si", 0.501, 0.3338, 0.5386], ["Si", 0.6676, 0.6682, 0.5395], ["Si", 0.833, 0.9999, 0.539], ["Si", 0.6687, 0.1676, 0.5379], ["Si", 0.832, 0.4995, 0.5385], ["Si", 0.001, 0.8333, 0.5387], ["Si", 0.0006, 0.3341, 0.5378], ["C", 0.1667, 0.5, 0.5247], ["C", 0.3333, 0.8333, 0.5247], ["C", 0.1667, 1.0, 0.5247], ["C", 0.3333, 0.3333, 0.5247], ["C", 0.5, 0.6667, 0.5247], ["C", 0.5, 0.1667, 0.5247], ["C", 0.6667, 0.5, 0.5247], ["C", 0.8333, 0.8333, 0.5247], ["C", 0.6667, 1.0, 0.5247], ["C", 0.8333, 0.3333, 0.5247], ["C", 0.0, 0.6667, 0.5247], ["C", 0.0, 0.1667, 0.5247], ["Si", 0.1667, 0.5, 0.4838], ["Si", 0.3333, 0.8333, 0.4838], ["Si", 0.1667, 1.0, 0.4838], ["Si", 0.3333, 0.3333, 0.4838], ["Si", 0.5, 0.6667, 0.4838], ["Si", 0.5, 0.1667, 0.4838], ["Si", 0.6667, 0.5, 0.4838], ["Si", 0.8333, 0.8333, 0.4838], ["Si", 0.6667, 1.0, 0.4838], ["Si", 0.8333, 0.3333, 0.4838], ["Si", 0.0, 0.6667, 0.4838], ["Si", 0.0, 0.1667, 0.4838], ["C", 0.1667, 0.6667, 0.4701], ["C", 0.3333, 0.0, 0.4701], ["C", 0.1667, 0.1667, 0.4701], ["C", 0.3333, 0.5, 0.4701], ["C", 0.5, 0.8333, 0.4701], ["C", 0.5, 0.3333, 0.4701], ["C", 0.6667, 0.6667, 0.4701], ["C", 0.8333, 0.0, 0.4701], ["C", 0.6667, 0.1667, 0.4701], ["C", 0.8333, 0.5, 0.4701], ["C", 0.0, 0.8333, 0.4701], ["C", 0.0, 0.3333, 0.4701], ["Si", 0.1667, 0.6667, 0.4293], ["Si", 0.3333, 0.0, 0.4293], ["Si", 0.1667, 0.1667, 0.4293], ["Si", 0.3333, 0.5, 0.4293], ["Si", 0.5, 0.8333, 0.4293], ["Si", 0.5, 0.3333, 0.4293], ["Si", 0.6667, 0.6667, 0.4293], ["Si", 0.8333, 0.0, 0.4293], ["Si", 0.6667, 0.1667, 0.4293], ["Si", 0.8333, 0.5, 0.4293], ["Si", 0.0, 0.8333, 0.4293], ["Si", 0.0, 0.3333, 0.4293], ["C", 1.0, 0.5, 0.4158], ["C", 0.1667, 0.8333, 0.4158], ["C", 0.0, 0.0, 0.4158], ["C", 0.1667, 0.3333, 0.4158], ["C", 0.3333, 0.6667, 0.4158], ["C", 0.3333, 0.1667, 0.4158], ["C", 0.5, 0.5, 0.4158], ["C", 0.6667, 0.8333, 0.4158], ["C", 0.5, 1.0, 0.4158], ["C", 0.6667, 0.3333, 0.4158], ["C", 0.8333, 0.6667, 0.4158], ["C", 0.8333, 0.1667, 0.4158], ["Si", 1.0, 0.5, 0.3748], ["Si", 0.1667, 0.8333, 0.3748], ["Si", 0.0, 0.0, 0.3748], ["Si", 0.1667, 0.3333, 0.3748], ["Si", 0.3333, 0.6667, 0.3748], ["Si", 0.3333, 0.1667, 0.3748], ["Si", 0.5, 0.5, 0.3748], ["Si", 0.6667, 0.8333, 0.3748], ["Si", 0.5, 1.0, 0.3748], ["Si", 0.6667, 0.3333, 0.3748], ["Si", 0.8333, 0.6667, 0.3748], ["Si", 0.8333, 0.1667, 0.3748], ["C", 0.1667, 0.6667, 0.3612], ["C", 0.3333, 0.0, 0.3612], ["C", 0.1667, 0.1667, 0.3612], ["C", 0.3333, 0.5, 0.3612], ["C", 0.5, 0.8333, 0.3612], ["C", 0.5, 0.3333, 0.3612], ["C", 0.6667, 0.6667, 0.3612], ["C", 0.8333, 0.0, 0.3612], ["C", 0.6667, 0.1667, 0.3612], ["C", 0.8333, 0.5, 0.3612], ["C", 0.0, 0.8333, 0.3612], ["C", 0.0, 0.3333, 0.3612], ["H", 0.1667, 0.6667, 0.3381], ["H", 0.3333, 0.0, 0.3381], ["H", 0.1667, 0.1667, 0.3381], ["H", 0.3333, 0.5, 0.3381], ["H", 0.5, 0.8333, 0.3381], ["H", 0.5, 0.3333, 0.3381], ["H", 0.6667, 0.6667, 0.3381], ["H", 0.8333, 0.0, 0.3381], ["H", 0.6667, 0.1667, 0.3381], ["H", 0.8333, 0.5, 0.3381], ["H", 0.0, 0.8333, 0.3381], ["H", 0.0, 0.3333, 0.3381], ["Si", 0.9975, 0.4988, 0.0011], ["Si", 0.1616, 0.833, 0.9984], ["Si", 0.9992, 0.0012, 0.0016], ["Si", 0.164, 0.3328, 0.0007], ["Si", 0.3235, 0.6598, 0.9993], ["Si", 0.3382, 0.1693, 0.9957], ["Si", 0.4949, 0.501, 0.9992], ["Si", 0.6672, 0.8321, 0.0004], ["Si", 0.4981, 0.9977, 0.9999], ["Si", 0.6681, 0.3298, 0.0001], ["Si", 0.8258, 0.6578, 0.9997], ["Si", 0.8308, 0.1635, 0.0036], ["C", 0.1632, 0.6683, 0.0137], ["C", 0.3315, 0.9996, 0.0117], ["C", 0.1699, 0.1672, 0.0123], ["C", 0.3301, 0.4985, 0.0142], ["C", 0.4961, 0.8287, 0.0117], ["C", 0.5015, 0.3349, 0.0116], ["C", 0.6636, 0.6648, 0.0132], ["C", 0.8315, 0.9984, 0.0154], ["C", 0.6638, 0.163, 0.0149], ["C", 0.8313, 0.4964, 0.014], ["C", 0.9945, 0.83, 0.0126], ["C", 0.9966, 0.3308, 0.0146], ["Si", 0.1662, 0.6675, 0.0542], ["Si", 0.3328, 0.0001, 0.0534], ["Si", 0.1684, 0.1672, 0.0538], ["Si", 0.3329, 0.4998, 0.0545], ["Si", 0.4987, 0.8318, 0.0538], ["Si", 0.5, 0.3335, 0.0534], ["Si", 0.6659, 0.6662, 0.0542], ["Si", 0.8329, 0.9995, 0.0554], ["Si", 0.666, 0.1662, 0.0551], ["Si", 0.8329, 0.4993, 0.0546], ["Si", 0.9989, 0.8322, 0.054], ["Si", 0.9994, 0.3329, 0.055], ["C", 0.1667, 0.5, 0.0679], ["C", 0.3333, 0.8333, 0.0679], ["C", 0.1667, 1.0, 0.0679], ["C", 0.3333, 0.3333, 0.0679], ["C", 0.5, 0.6667, 0.0679], ["C", 0.5, 0.1667, 0.0679], ["C", 0.6667, 0.5, 0.0679], ["C", 0.8333, 0.8333, 0.0679], ["C", 0.6667, 1.0, 0.0679], ["C", 0.8333, 0.3333, 0.0679], ["C", 0.0, 0.6667, 0.0679], ["C", 0.0, 0.1667, 0.0679], ["Si", 0.1667, 0.5, 0.1089], ["Si", 0.3333, 0.8333, 0.1089], ["Si", 0.1667, 1.0, 0.1089], ["Si", 0.3333, 0.3333, 0.1089], ["Si", 0.5, 0.6667, 0.1089], ["Si", 0.5, 0.1667, 0.1089], ["Si", 0.6667, 0.5, 0.1089], ["Si", 0.8333, 0.8333, 0.1089], ["Si", 0.6667, 1.0, 0.1089], ["Si", 0.8333, 0.3333, 0.1089], ["Si", 0.0, 0.6667, 0.1089], ["Si", 0.0, 0.1667, 0.1089], ["C", 0.1667, 0.6667, 0.1225], ["C", 0.3333, 0.0, 0.1225], ["C", 0.1667, 0.1667, 0.1225], ["C", 0.3333, 0.5, 0.1225], ["C", 0.5, 0.8333, 0.1225], ["C", 0.5, 0.3333, 0.1225], ["C", 0.6667, 0.6667, 0.1225], ["C", 0.8333, 0.0, 0.1225], ["C", 0.6667, 0.1667, 0.1225], ["C", 0.8333, 0.5, 0.1225], ["C", 0.0, 0.8333, 0.1225], ["C", 0.0, 0.3333, 0.1225], ["Si", 0.1667, 0.6667, 0.1634], ["Si", 0.3333, 0.0, 0.1634], ["Si", 0.1667, 0.1667, 0.1634], ["Si", 0.3333, 0.5, 0.1634], ["Si", 0.5, 0.8333, 0.1634], ["Si", 0.5, 0.3333, 0.1634], ["Si", 0.6667, 0.6667, 0.1634], ["Si", 0.8333, 0.0, 0.1634], ["Si", 0.6667, 0.1667, 0.1634], ["Si", 0.8333, 0.5, 0.1634], ["Si", 0.0, 0.8333, 0.1634], ["Si", 0.0, 0.3333, 0.1634], ["C", 1.0, 0.5, 0.1769], ["C", 0.1667, 0.8333, 0.1769], ["C", 0.0, 0.0, 0.1769], ["C", 0.1667, 0.3333, 0.1769], ["C", 0.3333, 0.6667, 0.1769], ["C", 0.3333, 0.1667, 0.1769], ["C", 0.5, 0.5, 0.1769], ["C", 0.6667, 0.8333, 0.1769], ["C", 0.5, 1.0, 0.1769], ["C", 0.6667, 0.3333, 0.1769], ["C", 0.8333, 0.6667, 0.1769], ["C", 0.8333, 0.1667, 0.1769], ["Si", 1.0, 0.5, 0.2178], ["Si", 0.1667, 0.8333, 0.2178], ["Si", 0.0, 0.0, 0.2178], ["Si", 0.1667, 0.3333, 0.2178], ["Si", 0.3333, 0.6667, 0.2178], ["Si", 0.3333, 0.1667, 0.2178], ["Si", 0.5, 0.5, 0.2178], ["Si", 0.6667, 0.8333, 0.2178], ["Si", 0.5, 1.0, 0.2178], ["Si", 0.6667, 0.3333, 0.2178], ["Si", 0.8333, 0.6667, 0.2178], ["Si", 0.8333, 0.1667, 0.2178], ["C", 0.1667, 0.6667, 0.2314], ["C", 0.3333, 0.0, 0.2314], ["C", 0.1667, 0.1667, 0.2314], ["C", 0.3333, 0.5, 0.2314], ["C", 0.5, 0.8333, 0.2314], ["C", 0.5, 0.3333, 0.2314], ["C", 0.6667, 0.6667, 0.2314], ["C", 0.8333, 0.0, 0.2314], ["C", 0.6667, 0.1667, 0.2314], ["C", 0.8333, 0.5, 0.2314], ["C", 0.0, 0.8333, 0.2314], ["C", 0.0, 0.3333, 0.2314], ["H", 0.1667, 0.6667, 0.2546], ["H", 0.3333, 0.0, 0.2546], ["H", 0.1667, 0.1667, 0.2546], ["H", 0.3333, 0.5, 0.2546], ["H", 0.5, 0.8333, 0.2546], ["H", 0.5, 0.3333, 0.2546], ["H", 0.6667, 0.6667, 0.2546], ["H", 0.8333, 0.0, 0.2546], ["H", 0.6667, 0.1667, 0.2546], ["H", 0.8333, 0.5, 0.2546], ["H", 0.0, 0.8333, 0.2546], ["H", 0.0, 0.3333, 0.2546], ["Si", 0.4946, 0.4644, 0.6634], ["O", 0.4164, 0.0065, 0.7875], ["Si", 0.113, 0.8526, 0.9295], ["O", 0.2503, 0.5762, 0.7029], ["O", 0.6709, 0.0807, 0.6654], ["O", 0.9543, 0.8044, 0.8187], ["O", 0.5224, 0.8415, 0.7779], ["O", 0.1133, 0.4491, 0.9179], ["O", 0.8069, 0.1113, 0.8708], ["O", 0.4454, 0.2313, 0.89], ["O", 0.8197, 0.5055, 0.9127], ["O", 0.3523, 0.3101, 0.6694], ["Al", 0.9294, 0.0665, 0.8848], ["O", 0.3013, 0.7214, 0.8678], ["O", 0.7313, 0.4347, 0.7302], ["Si", 0.8387, 0.9953, 0.9518], ["Si", 0.5542, 0.1614, 0.8006], ["Al", 0.3606, 0.272, 0.8127], ["O", 0.1776, 0.0328, 0.6724], ["Si", 0.4722, 0.5243, 0.9295], ["O", 0.3141, 0.6581, 0.6266], ["O", 0.4186, 0.6155, 0.8111], ["O", 0.0923, 0.2384, 0.8806], ["O", 0.9375, 0.9098, 0.7706], ["O", 0.7804, 0.9353, 0.7331], ["Al", 0.3375, 0.1854, 0.9223], ["O", 0.6621, 0.2989, 0.6291], ["Si", 0.0872, 0.5412, 0.6956], ["O", 0.4807, 0.4278, 0.8319], ["O", 0.6845, 0.3043, 0.9649], ["O", 0.0776, 0.1605, 0.7425], ["O", 0.9313, 0.4394, 0.7791], ["Si", 0.4277, 0.5358, 0.8405], ["Si", 0.7761, 0.8335, 0.704], ["O", 0.1497, 0.8378, 0.9634], ["O", 0.5979, 0.2998, 0.7804], ["Si", 0.7522, 0.5308, 0.7029], ["O", 0.1382, 0.6755, 0.6699], ["O", 0.8097, 0.137, 0.9654], ["O", 0.8668, 0.1261, 0.7756], ["Si", 0.9258, 0.0424, 0.7573], ["O", 0.6477, 0.8519, 0.6892], ["O", 0.307, 0.2897, 0.7782], ["O", 0.3262, 0.152, 0.6256], ["Si", 0.554, 0.7808, 0.8083], ["O", 0.7065, 0.789, 0.8035], ["O", 0.9117, 0.8959, 0.683], ["Si", 0.9655, 0.8126, 0.8535], ["O", 0.2664, 0.448, 0.857], ["O", 0.3914, 0.5928, 0.9124], ["O", 0.0122, 0.3939, 0.6756], ["Si", 0.8403, 0.5145, 0.8775], ["O", 0.152, 0.3501, 0.966], ["Al", 0.7569, 0.45, 0.7673], ["O", 0.6969, 0.8543, 0.965], ["O", 0.7996, 0.6176, 0.9656], ["Si", 0.3824, 0.5525, 0.7116], ["O", 0.9953, 0.5057, 0.6261], ["Si", 0.6674, 0.157, 0.9512], ["Si", 0.8446, 0.773, 0.7927], ["Si", 0.1284, 0.283, 0.8459], ["O", 0.8558, 0.0144, 0.9188], ["O", 0.7064, 0.372, 0.8627], ["O", 0.482, 0.5147, 0.9646], ["O", 0.5224, 0.661, 0.8633], ["Si", 0.3785, 0.8637, 0.7681], ["O", 0.4232, 0.8395, 0.6665], ["Si", 0.0269, 0.0231, 0.6628], ["O", 0.9379, 0.784, 0.9246], ["O", 0.8606, 0.6694, 0.6295], ["O", 0.5123, 0.4995, 0.6292], ["O", 0.6476, 0.8559, 0.6313], ["Si", 0.5854, 0.1478, 0.6478], ["O", 0.8371, 0.6562, 0.8658], ["Si", 0.7984, 0.625, 0.9305], ["O", 0.4653, 0.576, 0.6808], ["Si", 0.2777, 0.7564, 0.6476], ["O", 0.1982, 0.1976, 0.8314], ["O", 0.1216, 0.8254, 0.8607], ["O", 0.6408, 0.5955, 0.92], ["O", 0.1606, 0.75, 0.912], ["O", 0.3193, 0.3923, 0.7254], ["O", 0.8728, 0.2037, 0.628], ["Al", 0.2376, 0.4222, 0.8984], ["O", 0.5253, 0.0183, 0.9646], ["Al", 0.5723, 0.8526, 0.7381], ["O", 0.5368, 0.8675, 0.8352], ["O", 0.5011, 0.0173, 0.6243], ["Al", 0.9562, 0.6083, 0.6497], ["O", 0.0153, 0.1636, 0.6702], ["O", 0.4414, 0.9058, 0.7355], ["O", 0.8983, 0.5605, 0.6854], ["Si", 0.0938, 0.5358, 0.7615], ["O", 0.202, 0.8292, 0.6274], ["O", 0.7525, 0.6795, 0.7131], ["Si", 0.0123, 0.2873, 0.6502], ["O", 0.6321, 0.4622, 0.6772], ["O", 0.0068, 0.5487, 0.8711], ["Al", 0.8829, 0.2583, 0.8002], ["Si", 0.6596, 0.0637, 0.8868], ["O", 0.7014, 0.1724, 0.8107], ["O", 0.9986, 0.9903, 0.6287], ["Si", 0.3308, 0.1568, 0.6603], ["Si", 0.5409, 0.2327, 0.8636], ["O", 0.1605, 0.4286, 0.7637], ["O", 0.564, 0.8907, 0.8933], ["O", 0.1906, 0.0145, 0.9179], ["O", 0.3588, 0.1818, 0.9611], ["O", 0.9485, 0.9415, 0.8656], ["Si", 0.1498, 0.7093, 0.8779], ["O", 0.0158, 0.3005, 0.8262], ["O", 0.2212, 0.7082, 0.771], ["O", 0.4966, 0.6707, 0.7334], ["O", 0.9839, 0.0155, 0.9667], ["O", 0.1524, 0.3448, 0.6284], ["Si", 0.2185, 0.3161, 0.7536], ["Si", 0.1436, 0.4879, 0.951], ["O", 0.6784, 0.1525, 0.9174], ["O", 0.7953, 0.6199, 0.7784], ["O", 0.2881, 0.6327, 0.9646], ["O", 0.0381, 0.5454, 0.7289], ["O", 0.0057, 0.492, 0.9659], ["Si", 0.5964, 0.9047, 0.6607], ["Si", 0.4755, 0.7853, 0.867], ["O", 0.4674, 0.1422, 0.6703], ["O", 0.467, 0.1906, 0.8285], ["O", 0.3419, 0.3546, 0.9194], ["O", 0.5529, 0.0898, 0.8667]]}, "definitions": "The barrier for holes is the channel's valence edge less the insulator's, and that for electrons is the insulator's conduction edge less the channel's. By our own rule, the glass's valence edge passes over one filled level for every 20 anions, which in oxides usually puts it 0.2 to 0.7 eV under the highest, and with nitrogen can put it further. Its conduction edge passes over up to as many empty levels that are spread over fewer than ten atoms.", "run_times": ["r²SCAN and HSE06 on the channel's crystal (8 atoms): 8 s on 16 vCPUs (Intel Xeon).", "melt, quench and vibrations of the glass with PET-MAD, 6 runs (116 atoms): 2,184 to 2,346 s each on 4 vCPUs (AMD EPYC).", "r²SCAN relaxation of the glass in the DFT code, 6 runs (116 atoms): 107 to 225 s each on 16 vCPUs (AMD EPYC, Intel Xeon).", "levels of the glass in the DFT code, once with HSE06 and twice with dielectric-dependent PBE0, 6 runs (116 atoms): 189 to 423 s each on 16 vCPUs (AMD EPYC).", "melt and quench of the insulator on the channel with PET-MAD, 10 runs (296 atoms): 712 to 4,034 s each on 16 vCPUs (AMD EPYC, Intel Xeon).", "r²SCAN relaxation of the stack in the DFT code, 10 runs (392 atoms): 170 to 347 s each on 16 vCPUs (AMD EPYC, Intel Xeon)."]}